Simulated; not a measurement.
{"formula": "Mg2SiO4", "space_group": "Cmc2_1", "property": "vacancy", "of": {"defect": "O vacancy", "site": ["O", "4a", 0, 0.2477, 0.361], "charge": 0}, "method": {"name": "r²SCAN supercell, relaxed in a fixed cell", "program": "dft", "known_error": "In 25 pure metals the vacancy's energy was 0.3 eV from the measured one on average and up to 1.1 eV off, and O's in twelve oxides 0.8 eV and up to 1.9; no alloy or metallic compound was checked, and of magnetic compounds only two oxides, whose O vacancies were 0.3 and 0.9 eV too high."}, "notes": ["It is in a supercell of 112 atoms that repeats every 10.9 Å.", "In the compound the chemical potential of O is at most its element's, and wherever it is lower, the vacancy costs less by as much.", "Only the neutral defect was calculated, though in a crystal with a gap a charged one may cost less.", "An element's sites are numbered in the order in which the structure lists them.", "The remaining notes are on the crystal's structure and ground state.", "The gap in r²SCAN is typically 20 to 30% too narrow, by our tests."], "values": {"formation_energy_with_its_atom_put_in_its_element_eV": 6.76, "the_same_with_no_atom_moved_eV": 6.84, "element_as": "O₂ molecules", "change_of_net_moment_muB": 0.0}, "structure": {"cell": {"a": 2.765, "b": 9.376, "c": 9.366}, "sites": [["Mg", "4a", 0, 0.1091, 0], ["Mg", "4a", 0, 0.3613, 0.169], ["Si", "4a", 0, 0.373, 0.8143], ["O", "4a", 0, 0.0061, 0.253], ["O", "4a", 0, 0.2477, 0.361], ["O", "4a", 0, 0.2946, 0.642], ["O", "4a", 0, 0.4548, 0.9776]], "relaxed_in": "r²SCAN", "starting_structure": "a calculated one from the Materials Project"}, "ground_state": {"method": "r²SCAN", "program": "dft", "energy_above_hull_meV_per_atom": 208, "magnetic_order": "none"}, "notes_on_the_results": {"notes": ["Of the sites that DFT relaxed, the cheapest is O2.", "Relaxing moves the nearest atoms: 2 Si by 0.04 Å inwards; 1 Mg by 0.02 Å inwards.", "The crystal's gap in r²SCAN is 5.75 eV, and the vacancy leaves 2.0 electrons in it, about 2.1 eV above the valence band.", "A learned potential (PET-OMat) gave DFT its first guesses, and found no other low minimum by pushing the atoms around this vacancy. Also relaxed: O1, 0.13 eV higher (its largest move is Mg's 0.05 Å and its highest filled level lies about 2.2 eV above the valence band); O4, 0.16 eV higher (its largest move is Si's 0.12 Å and its highest filled level lies about 2.1 eV above the valence band); O3, 0.28 eV higher (its largest move is O's 0.09 Å and its highest filled level lies about 2.3 eV above the valence band).", "The remaining notes are on the crystal's structure and ground state.", "The crystal lies 208 meV per atom above another structure of this formula, a measured one (COD 9014297) in space group Pnma."]}, "run_times": {"this_property": ["The learned potential PET-OMat, relaxations of a supercell with a vacancy (111 atoms, 4 defect positions): 71 s on 16 vCPUs (Intel Xeon).", "r²SCAN relaxation in a fixed cell, 5 runs (9 k-points): from 25 s (111 atoms, 5 steps) to 38 s (111 atoms, 7 steps) on 16 vCPUs, summing to 2.7 min.", "r²SCAN single point, 14 runs (111 atoms): from 20 s (9 k-points) to 47 s (9 k-points, spin-polarised) on 16 vCPUs (AMD EPYC), summing to 8.3 min.", "r²SCAN single point, 2 runs (14 atoms): 13 s (72 k-points) and 16 s (128 k-points) on 4 vCPUs (AMD EPYC).", "Together these used 3.3 vCPU-hours.", "Its runs, timed or not, include those on the perfect crystal, but not any shared ones behind its element's energy."]}}